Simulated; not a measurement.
{"formula": "Cs4K3BaCl8", "space_group": "R-3m", "property": "plasma frequency and Fermi velocity", "method": {"name": "r²SCAN+rVV10", "program": "The DFT code and BoltzTraP2 26.3.1", "known_error": "In our tests on 28 metals, its plasma frequencies missed the measured ones by 13% in the median and were mostly too high, most of all in the magnets Fe and FeSn, at 1.7 and 2.6 times the measured."}, "notes": ["BoltzTraP2 interpolated the bands from 44 irreducible k-points. The sums over the Fermi surface are at 300 K, without spin–orbit coupling. The plasma frequency is Drude's, unscreened. All electrons are taken to have one mean free path λ, which isn't calculated. Correlations that make electrons heavier are left out."], "values": {"plasma_frequency_eV": 1.77, "rms_fermi_velocity_1e5_m_per_s": 3.59, "resistivity_times_mean_free_path_1e-16_ohm_m2": 57.2, "lowest_plasma_frequency_eV": 1.73, "highest_plasma_frequency_eV": 1.79, "resistivity_times_mean_free_path_along_best_axis_1e-16_ohm_m2": 56.2, "resistivity_times_mean_free_path_along_worst_axis_1e-16_ohm_m2": 59.5}, "structure": {"cell": {"a": 9.211, "c": 23.414}, "sites": [["Cs", "3a", 0, 0, 0], ["Cs", "9e", 0.5, 0, 0], ["K", "9d", 0.5, 0, 0.5], ["Ba", "3b", 0, 0, 0.5], ["Cl", "6c", 0, 0, 0.2388], ["Cl", "18h", 0.1655, 0.8345, 0.5706]], "relaxed_in": "r²SCAN+rVV10", "starting_structure": "a calculated one from the Alexandria database"}, "ground_state": {"method": "r²SCAN+rVV10", "program": "dft", "energy_above_hull_meV_per_atom": 68, "magnetic_order": "none"}, "notes_on_the_results": {"notes": ["The plasma frequency is 1.79 eV in the ab plane and 1.73 along c, with a root mean square of 1.77. On their own k-mesh, these sums have 0.33 states per eV and atom at the Fermi level.", "The resistivity times λ is 56.2 × 10⁻¹⁶ Ω m² in the ab plane and 59.5 along c, with a harmonic mean of 57.2.", "The remaining notes are on the crystal's structure and ground state.", "The ground state's Fermi level lies about 0.5 eV above a gap of about 5.3 eV, with 1 electron between them for every 16 atoms."]}, "run_times": {"this_property": ["r²SCAN+rVV10 single point with band energies, 3 runs (16 atoms, 108 k-points): from 10 s (bands at 19 k-points) to 44 s (bands at 320 k-points) on 16 vCPUs (Intel Xeon), summing to 77 s.", "BoltzTraP2, band interpolation and Boltzmann transport, 2 runs (16 atoms, 4 bands): 3 s (19 irreducible k-points) and 3 s (44 irreducible k-points) on 4 vCPUs (AMD EPYC).", "Together these used 21 vCPU-minutes."]}}